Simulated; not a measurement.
{"formula": "TlYbS2", "space_group": "R-3m", "property": "relaxed structure and formation energy", "method": {"name": "r²SCAN", "program": "our DFT code", "known_error": "On compounds other than oxides and halides in our tests, it missed measured formation enthalpies by 0.06 eV per atom and volumes by 1.6% on average."}, "notes": ["A learned potential took the relaxation's first steps, and DFT finished it. No distortion of lower symmetry was looked for, except any that an order of spins or orbitals brings, so the crystal may be unstable against one.", "The values with spin–orbit coupling rest on a further run, with no atom moved and the spins started along c. All the others leave it out. In our tests on six compounds, our DFT code and VASP differed by 0.01 eV per atom on average in the coupling's effect on the formation energy.", "The hull is built from a list of measured and predicted phases of these elements, in the same method. Most of those were relaxed by a learned potential and then loosely by DFT, which in a few left the potential's cell as it was.", "Without spin–orbit coupling, which lowers free atoms of Tl, Pb, Bi and Po, the cohesive energy is too high.", "The formation energy is relative to hcp Tl, fcc Yb and orthorhombic S₈.", "Our list of phases has no other structure of this formula, so none was compared.", "r²SCAN binds trivalent Yb too weakly, by about 0.6 eV for each Yb atom beyond its usual error, and divalent YbCl₂ by 0.4, in our tests against measurement. It also puts Yb's filled 4f levels too high, which narrows the gap of a compound of divalent Yb or closes it.", "Its gap is called direct or indirect in the zone of the magnetic cell, which is twice as large as the crystal's primitive cell and folds its bands.", "Beside the open 4f shell of trivalent Ce, Eu or Yb, the gap in r²SCAN usually opens at the 4f levels, and was 4 to 8 times too narrow in our tests on five oxides.", "r²SCAN can choose the wrong magnetic order, or give one to a crystal that really has none."], "values": {"formation_energy_eV_per_atom": -1.509, "energy_above_hull_meV_per_atom": 8, "cohesive_energy_eV_per_atom": 4.01, "band_gap_eV": 0.06, "gap_is_direct": false, "least_direct_gap_eV": 0.37, "density_g_per_cm3": 7.24, "volume_Å3_per_atom": 25.3, "magnetic_order": "antiferromagnetic", "kind_of_order_is_decided_in_this_method": true, "net_moment_μB_per_formula_unit": 0.0, "formation_energy_with_spin_orbit_eV_per_atom": -1.494, "band_gap_with_spin_orbit_eV": 0.0, "dimensions_of_bonding": 3, "is_polar": false, "nearest_neighbours_Å": {"Yb–S": 2.72, "Tl–S": 3.19}, "neighbours": {"Tl": "6 S at 3.19 Å [TlS₆ octahedron, angles 78 to 102°]", "Yb": "6 S at 2.72 Å [YbS₆ octahedron, angles 85 to 95°]", "S": "3 Yb at 2.72 Å and 3 Tl at 3.19 Å"}, "lowest_mixture_of_other_formulas": [{"formula": "TlYb2S3", "space_group": "P-3m1", "share_of_atoms": 0.632, "formation_energy_eV_per_atom": -1.91, "structure_is_by_analogy": true}, {"formula": "Tl3YbS3", "space_group": "P2_1/m", "share_of_atoms": 0.276, "formation_energy_eV_per_atom": -1.058, "structure_is_by_analogy": true}, {"formula": "Tl2S5", "space_group": "P2_12_12_1", "share_of_atoms": 0.092, "formation_energy_eV_per_atom": -0.201, "structure_is_from": "the Materials Project"}], "energy_above_that_mixture_meV_per_atom": 8}, "structure": {"cell": {"a": 4.004, "c": 21.864}, "sites": [["Tl", "3a", 0, 0, 0], ["Yb", "3b", 0, 0, 0.5], ["S", "6c", 0, 0, 0.2325]], "relaxed_in": "r²SCAN", "before_relaxation": {"source": "a calculated one from the Materials Project", "space_group": "R-3m", "cell": {"a": 4.092, "c": 20.258}, "sites": [["Tl", "3a", 0, 0, 0], ["Yb", "3b", 0, 0, 0.5], ["S", "6c", 0, 0, 0.2423]]}}, "notes_on_the_results": {"notes": ["Through its 6 S, Tl shares edges with 6 Tl and 6 Yb, and corners with 6 Yb. Through its 6 S, Yb shares edges with 6 Tl and 6 Yb, and corners with 6 Tl.", "The relaxed crystal is itself among the listed phases, one from the Materials Project, and the Materials Project or the COD lists a sample in its space group.", "With spin–orbit coupling any gap is at most 0.05 eV."]}, "run_times": {"relaxation_and_ground_state": ["Our DFT code, r²SCAN single point, 12 runs: from 4 s (4 atoms, 392 k-points, light settings) to 47 s (8 atoms, 54 k-points, spin-polarised, light settings) on 4 vCPUs (AMD EPYC), summing to 4.7 min.", "Our DFT code, r²SCAN single point, 6 runs (spin-polarised, light settings): from 14 s (8 atoms, 196 k-points) to 29 s (16 atoms, 108 k-points) on 16 vCPUs (AMD EPYC), summing to 2.2 min.", "Our DFT code, r²SCAN relaxation (4 atoms, 392 k-points, spin-polarised, 7 steps): 96 s on 4 vCPUs (AMD EPYC).", "Our DFT code, r²SCAN relaxation, 3 runs (spin-polarised): from 64 s (4 atoms, 3,136 k-points, 2 steps) to 4.8 min (8 atoms, 1,568 k-points, 6 steps) on 16 vCPUs (AMD EPYC), summing to 7.2 min.", "Our DFT code, r²SCAN single point with band energies, 3 runs (8 atoms, 1,568 k-points, spin-polarised): from 98 s (bands at 19 k-points) to 2.1 min (bands at 283 k-points) on 16 vCPUs (AMD EPYC), summing to 5.5 min.", "Our DFT code, r²SCAN single point with band energies (8 atoms, 128 k-points, bands at 13 k-points, spin-polarised): 49 s on 4 vCPUs (AMD EPYC).", "Our DFT code, r²SCAN+SOC single point with band energies (8 atoms, 128 k-points, bands at 13 k-points): 2.9 min on 16 vCPUs (AMD EPYC).", "Together these used 5.2 vCPU-hours."]}}